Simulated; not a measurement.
{"formula": "Ca2Ni12As7", "space_group": "P-6", "property": "orbital make-up of the electronic states", "method": {"name": "r²SCAN, with Löwdin's projections of the states", "program": "our DFT code", "known_error": "In our tests on 61 crystals, our DFT code and VASP agreed within 0.05 eV on a centre and 1 point on a share nine times in ten, but another choice of orbitals often changes a share by 10 to 60% of itself, and typically moves a centre by 0.1 eV, or by 0.3 for an early metal's d and 0.7 for a metal's p."}, "notes": ["Our DFT code projects the states on free atoms' orbitals, made orthogonal by Löwdin's method, and our own script averages over energy, so counts and shares are approximate.", "A shell's centre is the mean energy of the middle 80% of its filled states, over all its element's atoms, and its marks are the means around their 10% and 90% points. Its count includes its share of the bonds, so a formally empty shell has one too.", "Energies are from the Fermi level, and states are counted down to −12 eV, or −17 for As 4s and As 4p. A shell may have gaps between its marks, so its centre is a mean and needn't be a level. Weight in a distant band can pull a mark far out, and the centre too.", "Densities of states are of both spins, and are converged to about 5%, except beside narrow peaks and in dips. Those at the Fermi level are averaged over about 0.1 eV, so beside a steep edge they take in its tail.", "The rest of the states lies in shells that aren't named, such as most elements' outer s, or in no orbital, as between the atoms. Most metals' empty p shells aren't projected on, so their neighbours' counts and shares take in part of that weight.", "The empty d shell of Ca is projected on for the shares, and not for the counts.", "The d shell of Ca is wide enough to take in part of the neighbours' states, so its weight at the Fermi level can be too high."], "values": {"filled_shells": {"Ni 3d": {"electrons_per_atom": 8.9, "centre_eV": -2.14, "lower_mark_eV": -4.1, "upper_mark_eV": -0.9}, "As 4s": {"electrons_per_atom": 1.7, "centre_eV": -12.49, "lower_mark_eV": -13.5, "upper_mark_eV": -8.1}, "As 4p": {"electrons_per_atom": 4.0, "centre_eV": -4.89, "lower_mark_eV": -6.9, "upper_mark_eV": -1.8}}, "states_at_the_fermi_level_per_eV_per_atom": 0.71, "mean_states_per_eV_per_atom_in_ranges_from_the_fermi_level": {"−1.5 to 0 eV": 0.98, "−0.3 to 0 eV": 0.6, "0 to 0.3 eV": 0.5, "0 to 1.5 eV": 0.45}, "shares_at_the_fermi_level_percent": {"Ni 3d": 66, "As 4p": 22, "Ca 3d": 5, "As 4s": 1, "the rest": 5}, "states_at_the_fermi_level_per_eV_per_atom_of_its_element": {"Ca 3d": 0.39, "Ni 3d": 0.83, "As 4s": 0.03, "As 4p": 0.47}}, "structure": {"cell": {"a": 9.328, "c": 3.798}, "sites": [["Ca", "1a", 0, 0, 0], ["Ca", "1d", "1/3", "2/3", 0.5], ["Ni", "3j", 0.1015, 0.3886, 0], ["Ni", "3j", 0.3881, 0.2073, 0], ["Ni", "3k", 0.0422, 0.7574, 0.5], ["Ni", "3k", 0.5535, 0.1254, 0.5], ["As", "1e", "2/3", "1/3", 0], ["As", "3j", 0.0723, 0.6231, 0], ["As", "3k", 0.2623, 0.0356, 0.5]], "relaxed_in": "r²SCAN", "starting_structure": "a calculated one from the Materials Project"}, "ground_state": {"method": "r²SCAN", "program": "our DFT code", "energy_above_hull_meV_per_atom": 9, "magnetic_order": "none"}, "notes_on_the_results": {"notes": ["Within 1.5 eV of the Fermi level the density of states, per eV and atom and averaged over about 0.1 eV, is highest (2.49) at the lower end of that range. Within 1.5 eV of the Fermi level it is lowest (0.32) at the upper end of that range."]}, "run_times": {"this_property": ["Our DFT code, r²SCAN single point with density of states, 2 runs (21 atoms, 225 k-points, 1,088-point k-mesh for the density of states): 96 to 98 s each on 16 vCPUs (AMD EPYC).", "Of these, the runs added for the analysis of the shells (methods run: r²SCAN) used 26 vCPU-minutes.", "Of these, the runs added for the analysis of the Fermi level (methods run: r²SCAN) used 26 vCPU-minutes.", "A calculation may also rest on runs that weren't added for it."]}}